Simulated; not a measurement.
{"formula": "KTl2UBr8", "space_group": "P2/m", "property": "magnetic ordering temperature, exchange couplings and magnons", "method": {"name": "r²SCAN+rVV10 fit to collinear orders' energies, with a classical Monte Carlo", "program": "The DFT code and UppASD 6.0.2", "known_error": "Our tests had too few crystals with such spins to give its error."}, "notes": ["These values belong to the calculated collinear order, which may well not be the real one, and another order would have others.", "The couplings are from the energies of collinear orders, with the relaxed crystal held. 12 runs were made, in cells of up to 24 atoms. The k-meshes have 24 to 27 points.", "The Curie–Weiss temperature is much rougher than an ordering temperature, and can have the wrong sign where couplings compete.", "With the same couplings, quantum spins S would have mean-field and Curie–Weiss temperatures (S + 1)/S times as large as these classical ones.", "The remaining notes are on the crystal's structure and ground state.", "A partly filled 5f shell has several states in r²SCAN, and a calculation can end in one that is up to 0.1 eV per atom above the lowest, with another gap and another ranking of the magnetic orders.", "The ground state's moments on uranium are the spins alone, without the orbital moments that spin–orbit coupling brings. The real moments on uranium, and their order, may be quite different, or they may vanish.", "r²SCAN puts the filled 5f levels of uranium too high and the empty ones too low, so the real gap may be much wider than r²SCAN's, as it was by 1.5 to 2 eV in our tests of three dioxides.", "With spin–orbit coupling a gap in r²SCAN+rVV10 is usually too narrow, so it needn't be nearer the real one than the gap without.", "r²SCAN+rVV10 can choose the wrong magnetic order, or give one to a crystal that really has none."], "caution": "Some of these results are doubtful; see the notes after them.", "values": {"neel_temperature_K": null}, "structure": {"cell": {"a": 6.447, "b": 9.205, "c": 7.939, "beta": 87.72}, "sites": [["K", "1a", 0, 0, 0], ["Tl", "2l", 0.5, 0.2409, 0.5], ["U", "1b", 0, 0.5, 0], ["Br", "2m", 0.2963, 0, 0.3091], ["Br", "2n", 0.193, 0.5, 0.2925], ["Br", "4o", 0.2604, 0.2927, 0.878]], "relaxed_in": "r²SCAN+rVV10", "starting_structure": "a calculated one from the Alexandria database"}, "ground_state": {"method": "r²SCAN+rVV10", "program": "dft", "energy_above_hull_meV_per_atom": 66, "magnetic_order": "antiferromagnetic", "kind_of_order_is_decided_in_this_method": false}, "notes_on_the_results": {"notes": ["The fit is too poor for any of the figures below to be given as a value. Such a misfit comes from couplings of more than two spins, from orbitals that are filled differently in different orders, or from longer couplings than could be fitted.", "They are fitted to E = −Σ J e·e over pairs of unit vectors, so a positive J favours parallel spins. There are 3 couplings, out to 9.2 Å, which take in those of longer bonds. Of the couplings, 2 are too small to tell from none, and taken as none. The fit misses the energies by 0.26 meV per spin, where those energies span 0.86 meV per spin. The spins are U 1.0 μB, by the orders' net moments. Spin–orbit coupling is left out, and the functional describes the f moments of U badly, so what follows may be far from the truth.", "The chief couplings in meV, each with the first atom's number of such neighbours and how their spins lie: U–U −0.26 (2 at 6.45 Å, opposed).", "All of one atom's couplings add up to: U +0.51 meV. In such a sum each counts as positive where it favours this order. In the model, parallel spins lie 0.51 meV per spin above this order, with the structure held.", "In the model this order is stable against every small turn, so no spiral, canting or other order lies lower.", "In a classical Monte Carlo (UppASD) it orders at 0.07 K, against 2.0 K in mean field. Its couplings of over a twentieth of the strongest join the spins only into chains. The Monte Carlo's figure then rests on what little holds the order together, and on the shape of the sample that was simulated, so it isn't given as a value. Whether and where the real crystal orders would also depend on quantum fluctuations and on the anisotropy, which is left out. The Curie–Weiss temperature is −2.0 K for these classical spins.", "Magnons, by UppASD's linear spin-wave theory without anisotropy: their band is 1.0 meV wide, and long waves travel at 1.0 km/s in the fastest direction. The long waves' speed in the slowest direction couldn't be settled.", "The remaining notes are on the crystal's structure and ground state.", "The magnetic order is undecided, since the lowest states are too close to rank with confidence.", "The gap depends on the order: in r²SCAN+rVV10 and on the same k-points, another state, with a net moment of 1.0 μB per formula unit, has a gap that is 0.10 eV narrower."]}, "run_times": {"this_property": ["r²SCAN+rVV10 single point, 12 runs (24 atoms, spin-polarised): from 11 s to 26 s (both of those: 24 k-points) on 16 vCPUs, summing to 4.2 min.", "UppASD, classical Heisenberg Monte Carlo temperature scan with the model's ground state and spin waves (2 spins and 2 couplings per cell, supercells of some thousands of spins): 25 s on 16 vCPUs (AMD EPYC).", "Together these used 74 vCPU-minutes."]}}